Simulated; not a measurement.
{"formula": "BaAu10Al2", "space_group": "Fmmm", "property": "relaxed structure and formation energy", "method": {"name": "r²SCAN", "program": "dft", "known_error": "On alloys and other crystals with few anions or none in our tests, it missed measured formation enthalpies by 0.05 eV per atom and volumes by 1.5% on average. Its competing phases and elements may have used any of our builds. Put on one zero, their energies agreed within 0.13 meV per atom in nine of ten, but about one magnetic run in fifty ended in another state."}, "notes": ["A learned potential took the relaxation's first steps, and DFT finished it. No distortion of lower symmetry was looked for, except any that an order of spins or orbitals brings, so the crystal may be unstable against one.", "The values with spin–orbit coupling rest on a further run, with no atom moved. All the others leave it out.", "The hull is built from a list of measured and predicted phases of these elements, in the same method. Most of those were relaxed by a learned potential and then loosely by DFT, which in a few left the potential's cell as it was.", "In our tests the cohesive energies of 22 transition metals missed by 0.4 eV per atom on average, and a compound carries its elements' errors in proportion.", "The states at the Fermi level are averaged over about 0.1 eV.", "A label such as Au1 counts that element's sites, in the structure's order.", "The formation energy is relative to bcc Ba, fcc Au and fcc Al.", "Our list of phases has no other structure of this formula, so none was compared."], "values": {"formation_energy_eV_per_atom": -0.369, "energy_above_hull_meV_per_atom": 18, "cohesive_energy_eV_per_atom": 3.71, "band_gap_eV": 0.0, "states_at_fermi_level_per_eV_per_atom": 0.23, "unenhanced_sommerfeld_coefficient_mJ_per_K2_per_mol_of_atoms": 0.55, "density_g_per_cm3": 14.23, "volume_Å3_per_atom": 19.4, "magnetic_order": "none", "formation_energy_with_spin_orbit_eV_per_atom": -0.369, "band_gap_with_spin_orbit_eV": 0.0, "states_at_fermi_level_with_spin_orbit_per_eV_per_atom": 0.24, "dimensions_of_bonding": 3, "is_polar": false, "nearest_neighbours_Å": {"Au–Al": 2.66, "Au–Au": 2.75, "Ba–Au": 3.27}, "neighbours": {"Ba": "16 Au (4 at 3.27, 4 at 3.37 and 8 at 3.62 Å)", "Au1": "10 Au (2 at 2.75, 4 at 2.86 and 4 at 3.14 Å) and 2 Ba at 3.37 Å", "Au2": "2 Al at 2.70 Å, 7 Au at 2.83 to 3.02 Å and 2 Ba at 3.62 Å", "Au3": "2 Al at 2.66 Å, 7 Au at 2.84 to 3.14 Å and 1 Ba at 3.27 Å", "Al": "8 Au (4 at 2.66 and 4 at 2.70 Å) and 2 Al at 2.75 Å"}, "shortest_distances_of_other_pairs_Å": {"Ba–Al": 3.97}, "lowest_mixture_of_other_formulas": [{"formula": "BaAu5Al2", "space_group": "Pnma", "share_of_atoms": 0.423, "formation_energy_eV_per_atom": -0.625, "structure_is_by_analogy": true}, {"formula": "BaAu13", "space_group": "Fm-3c", "share_of_atoms": 0.337, "formation_energy_eV_per_atom": -0.215, "structure_is_by_analogy": true}, {"formula": "Au4Al", "space_group": "P2_13", "share_of_atoms": 0.24, "formation_energy_eV_per_atom": -0.212, "structure_is_from": "the Materials Project"}], "energy_above_that_mixture_meV_per_atom": 18}, "structure": {"cell": {"a": 5.507, "b": 12.305, "c": 14.884}, "sites": [["Ba", "4a", 0, 0, 0], ["Au", "8e", 0.25, 0.25, 0], ["Au", "16m", 0, 0.115, 0.3737], ["Au", "16m", 0, 0.1613, 0.1748], ["Al", "8d", 0.25, 0, 0.25]], "relaxed_in": "r²SCAN", "before_relaxation": {"source": "a guess, made by putting other elements into a known structure and scaling its cell", "space_group": "Fmmm", "cell": {"a": 5.647, "b": 12.625, "c": 14.63}, "sites": [["Ba", "4a", 0, 0, 0], ["Au", "8e", 0.25, 0.25, 0], ["Au", "16m", 0, 0.113, 0.376], ["Au", "16m", 0, 0.1591, 0.1718], ["Al", "8d", 0.25, 0, 0.25]]}}, "notes_on_the_results": {"notes": ["No lower state came from starting with parallel spins."]}, "run_times": {"relaxation_and_ground_state": ["The learned potential PET-MAD, first guess at the structure, which DFT may not use (13 atoms): 18 s on 4 vCPUs (AMD EPYC).", "r²SCAN single point, 2 runs (13 atoms): 15 s (160 k-points, light settings) and 16 s (32 k-points, spin-polarised) on 4 vCPUs (Intel Xeon).", "r²SCAN single point, 3 runs (13 atoms): from 7 s (375 k-points) to 16 s (160 k-points, spin-polarised, light settings) on 16 vCPUs, summing to 36 s.", "r²SCAN relaxation, 2 runs (13 atoms): 18 s (160 k-points, 7 steps) and 34 s (375 k-points, 4 steps) on 16 vCPUs (Intel Xeon).", "r²SCAN single point with band energies (13 atoms, 192 k-points, bands at 160 k-points): 15 s on 16 vCPUs (AMD EPYC).", "r²SCAN single point with density of states (13 atoms, 81 k-points, 648-point k-mesh for the density of states): 19 s on 16 vCPUs (Intel Xeon).", "r²SCAN+SOC single point with density of states (13 atoms, 81 k-points, 648-point k-mesh for the density of states): 46 s on 16 vCPUs (Intel Xeon).", "Together these used 48 vCPU-minutes."]}}